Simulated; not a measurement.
{"formula": "BaSrTi2O6", "space_group": "I4mm", "property": "elastic stiffness", "method": {"name": "r²SCAN, from the stresses under small strains with the atoms relaxed, at 0 K", "program": "dft", "known_error": "In our tests of r²SCAN on semiconductors and insulators without moments, the bulk modulus was typically 6% from the measured one (167 crystals), and the shear modulus 4%, mostly too high (57)."}, "notes": ["The remaining notes are on the crystal's structure and ground state.", "The gap in r²SCAN is typically 20 to 30% too narrow, by our tests."], "caution": "Some of these results are doubtful; see the notes after them.", "values": {"bulk_modulus_GPa": null, "shear_modulus_GPa": null, "young_modulus_GPa": null, "poisson_ratio": null, "elastically_stable": null, "elastic_constants_GPa": null, "density_g_per_cm3": 5.55}, "structure": {"cell": {"a": 5.574, "c": 8.021}, "sites": [["Ba", "2a", 0, 0, 0], ["Sr", "2a", 0, 0, 0.4944], ["Ti", "4b", 0, 0.5, 0.2428], ["O", "4b", 0, 0.5, 0.0125], ["O", "8c", 0.2489, 0.2489, 0.2593]], "relaxed_in": "r²SCAN", "starting_structure": "an ordered model of a disordered alloy, made by putting other elements into a structure from the Materials Project or the Crystallography Open Database and relaxing it with the learned potential PET-OMat"}, "ground_state": {"method": "r²SCAN", "program": "dft", "energy_above_hull_meV_per_atom": 10, "magnetic_order": "none"}, "notes_on_the_results": {"notes": ["Two cells with opposite strains lie on average 0.45 meV per atom lower than they would if their stress were linear in the strain, so the stresses give no reliable elastic constants. That happens where the structure is a shallow saddle at 0 K, so that a small strain of either sign tips its atoms off their places.", "A linear fit to the stresses all the same gives, in GPa, C₁₁ = 304, C₁₂ = 40.0, C₁₃ = 96.4, C₃₃ = 155, C₄₄ = 90.2, C₆₆ = 101 (atoms relaxed under strains of about 1%, x along a and y in the plane of a and b). Hill's mean of those gives a bulk modulus of 133 GPa and a shear modulus of 85.4 GPa. These numbers may be far off, and don't count as results."]}, "run_times": {"this_property": ["r²SCAN relaxation in a fixed cell for the elastic constants, 2 runs (10 atoms, 144 k-points, 7 steps): 17 to 18 s each on 16 vCPUs (AMD EPYC).", "r²SCAN relaxation in a fixed cell for the elastic constants, 3 runs (10 atoms, 144 k-points): from 10 s (1 step) to 17 s (5 steps) on 4 vCPUs (AMD EPYC), summing to 41 s.", "Together these used 12 vCPU-minutes."]}}